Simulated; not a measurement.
{"material": "amorphous Al₇₀Si₃₀ oxynitride with 25% N", "nominal_atomic_percent": {"Al": 28.38, "N": 14.86, "O": 44.59, "Si": 12.16}, "how_its_cells_were_made": "The learned potential PET-MAD-S 1.6 cooled 6 melts of about 101 atoms (starting temperature 3800 to 4100 K) at 83 to 90 K/ps, with its pressure corrected to DFT's, to 45% of their starting temperature, and then to 300 K in a few ps. VASP, in r²SCAN+rVV10 without spin, then relaxed each glass's atoms and volume at 0 K. Springs kept the hot anions from pairing. So fast a quench leaves more disorder than a real glass has, and the composition may really crystallise or unmix.", "cell": "Number 3 of 6. One cell's values scatter about the glass's.", "atoms_in_the_cell": {"Al": 27, "N": 15, "O": 44, "Si": 13}, "structure": {"method": "A learned potential's quench, last relaxed in r²SCAN+rVV10 by our DFT code.", "cubic_cell_side_angstrom": 10.372, "positions_angstrom": {"Al": [[8.42, 8.25, 6.32], [0.03, 0.09, 7.63], [9.04, 2.9, 6.27], [3.88, 9.95, 0.07], [3.29, 7.2, 4.21], [1.04, 7.75, 6.34], [5.93, 0.84, 1.81], [8.62, 4.63, 3.22], [1.95, 5.06, 5.29], [2.01, 5.38, 7.87], [5.91, 4.55, 8.9], [2.35, 5.31, 2.15], [7.87, 5.45, 6.28], [10.18, 7.77, 3.75], [6.92, 9.86, 10.14], [3.75, 6.77, 9.9], [1.93, 8.37, 1.96], [9.27, 8.86, 1.25], [7.74, 2.87, 0.58], [4.82, 5.96, 6.73], [7.36, 0.17, 7.09], [0.01, 3.3, 0.86], [5.73, 8.23, 5.2], [5.15, 8.16, 1.99], [8.27, 7.08, 9.24], [2.85, 9.68, 6.09], [0.9, 6.38, 0.1]], "N": [[9.13, 3.33, 9.88], [6.25, 4.66, 6.83], [10.08, 0.2, 1.47], [7.26, 5.71, 2.4], [6.29, 9.99, 8.44], [6.06, 3.98, 0.54], [5.43, 9.65, 1.01], [10.35, 1.79, 6.86], [1.01, 9.1, 3.41], [7.22, 9.44, 5.52], [1.8, 3.25, 5.19], [1.99, 6.02, 3.76], [6.49, 0.7, 3.54], [8.5, 8.61, 3.05], [8.13, 8.51, 10.31]], "O": [[7.11, 5.82, 9.75], [3.51, 0.98, 9.61], [3.23, 5.14, 6.61], [5.28, 1.92, 5.87], [0.95, 5.99, 6.55], [6.16, 7.95, 3.38], [2.58, 6.74, 1.01], [2.25, 9.78, 0.83], [1.22, 9.35, 7.0], [8.97, 3.32, 2.06], [1.26, 1.5, 3.17], [2.09, 6.62, 9.07], [4.53, 9.76, 5.0], [9.76, 6.03, 9.45], [7.51, 6.82, 5.08], [3.83, 9.96, 7.43], [0.49, 0.02, 9.28], [8.16, 6.93, 7.47], [8.52, 4.09, 4.96], [4.76, 6.67, 5.01], [7.56, 2.0, 6.77], [9.37, 6.23, 3.44], [2.23, 0.92, 5.61], [5.36, 7.78, 7.04], [3.76, 4.32, 2.14], [9.92, 7.93, 5.48], [3.87, 1.64, 3.81], [8.88, 9.68, 7.4], [4.65, 1.91, 1.45], [2.61, 8.01, 5.59], [7.25, 1.17, 0.63], [0.97, 4.22, 8.64], [4.15, 8.45, 9.41], [5.69, 2.83, 8.46], [9.0, 4.39, 7.35], [0.33, 7.74, 1.14], [1.37, 2.06, 0.22], [4.6, 5.74, 8.71], [5.18, 6.7, 0.9], [2.48, 2.42, 7.84], [0.94, 4.79, 1.13], [3.57, 8.2, 2.77], [3.46, 3.57, 10.08], [9.26, 0.51, 4.07]], "Si": [[9.74, 4.44, 8.82], [0.93, 0.39, 0.35], [0.22, 0.19, 3.11], [5.12, 0.89, 4.59], [6.46, 5.62, 0.94], [2.7, 2.3, 9.44], [1.54, 2.21, 6.54], [7.83, 10.03, 3.99], [4.48, 3.41, 1.03], [2.36, 1.93, 4.27], [6.1, 2.89, 6.91], [4.97, 9.06, 8.04], [7.65, 7.08, 3.39]]}}, "density": {"method": "The volume that VASP's r²SCAN+rVV10 gave after the learned potential's quench.", "known_error": "It was 4% from the measured density (root mean square) in 45 oxide glasses and dense films.", "g_per_cm3": 2.99}, "thermal_conductivity": {"method": "Calculated by the harmonic theory of Allen and Feldman, in r²SCAN+rVV10 without spin, by our plane-wave PAW DFT code. That relaxed the cell's atoms again at its volume, to 0.003 eV/Å, and found its force constants by perturbation theory, at 500 eV and Γ. They were interpolated to 4×4×4 wavevectors, with the long-ranged forces of the Born charges. A mode's diffusivity sums its couplings to the others by the heat flux, and we gave that sum's delta function a Gaussian's standard deviation of 1.6 meV, which is four spacings of the lower half of the modes. The modes have Bose–Einstein statistics, and the structure is frozen at every temperature. Anharmonicity, the long free paths of sound waves, any electrons' heat and a film's interfaces are left out.", "known_error": "It usually reads low, and it failed its check on films. For about 55 bulk oxide glasses at room temperature, it gave a median 0.8 of the measured value, and 0.65 to 1.1 for eight in ten. About a quarter of those were measured as diffusivities, which we multiplied by our own heat capacities. For 19 oxide and nitride films the median was 0.8 too, but that range was 0.5 to 1.6, and it predicted the changes between one laboratory's films no better than assuming none. In–Zn and In–Ga–Zn oxides read 0.45 to 0.75, and no oxide of Hf or Zr could be checked. Other temperatures are nearly unchecked, and the cold values can be much lower still, as Si₃N₄'s was at 100 K.", "cautions": ["Some of these results are doubtful; see the notes after them."], "at_300_k_w_per_m_k": 1.3, "along_x_y_and_z_at_300_k_w_per_m_k": [1.33, 1.2, 1.36], "by_temperature_w_per_m_k": {"100 K": 0.492, "150 K": 0.784, "200 K": 1.01, "250 K": 1.17, "300 K": 1.3, "400 K": 1.46, "500 K": 1.55, "600 K": 1.61}, "notes_on_the_results": {"cautions": ["In this cell, halving or doubling the Gaussian changes the value at 100 K by 12%."]}}, "dielectric_response": {"method": "Perturbation theory in r²SCAN+rVV10 by our DFT code, on a shifted 2×2×2 mesh, with the ions' part from the harmonic modes at Γ. One soft mode can dominate that part in a cell.", "known_error": "These weren't themselves checked against measurements. In 356 oxide cells both constants were a median 2% above those of a method in VASP, whose static constant erred by about 25% against measured oxides. That one was 1.6 to 1.8 times too high for five of nine films with much La or Zr, and only 0.4 to 0.6 of the four highest measured constants, those of Nb₂O₅, SrTa₂O₆, LaLuO₃ and a bismuth borate.", "electronic_dielectric_constant": 3.04, "static_dielectric_constant": 7.22, "mean_born_charges_e": {"Al": 2.73, "N": -2.15, "O": -1.89, "Si": 3.19}}, "run_times": ["r²SCAN+rVV10 relaxation, perturbation theory with a field and Allen–Feldman sums in our DFT code (99 atoms): 335 s on 16 vCPUs (AMD EPYC)."]}